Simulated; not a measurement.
{"subject": "A step of wet etching: the Si–Ge bond of Si(GeH₃)(OH)₂–GeH₃, attacked in water by OH⁻, with 1 further water molecule", "context": "The cluster is a free molecule that stands for one site of SiGe, with no lattice to hold it. The etchant is met in TMAH, KOH and ammonia baths. Clusters and etchants are crossed systematically, so this needn't be a workable etch, and one step's rate isn't a film's etch rate.", "cluster_smiles": "O[Si:1](O)([GeH3])[GeH3:2]", "etchant_smiles": "[OH-:3]", "numbered_atoms": "1 is the centre, 2 leaves it, and 3 or an atom like it attacks. Protons on N, O, S and halogens are free to move, so the names are of the starting forms.", "total_charge": -1, "method": {"search": "A learned potential (OrbMol-v2), with a correction for the solvent that we fitted to DFT, searched at random for the complexes, intermediates and saddles, with protons passing directly or by way of the other molecules. It kept only paths on which the named etchant breaks the named bond, though a water may bind the centre too, and which leave the cluster's other bonds whole. So an attack by another of the molecules, on another bond or on a capping group may be faster. Most of that search ran on a quicker network that we taught to copy the potential, which then refined the lowest. All structures are closed shells, so no path by way of radicals, or of the solid's own electrons and holes, was searched.", "structures_and_vibrations": "B3LYP-D4 in PySCF, in a C-PCM continuum of water with SMD's radii (but at least 2 Å for metals), then converged the lowest candidates, followed each saddle downhill to both its ends by relaxations in short steps, and gave the vibrations, by differences of its forces. Its basis is def2-SVP on H to F, and def2-TZVP on heavier atoms without the main groups' f functions, with diffuse functions on N, chalcogens and halogens. Every structure, vibration and energy here is from DFT or beyond. ", "energies": "Final energies are single points by PySCF, in the def2-TZVPD basis with density fitting, in SMD's continuum of water at 25 °C, with SMD18's radii for Br and I and at least 2 Å for each metal. Elements past Kr have def2's scalar-relativistic core potentials, and there is no other relativity, no spin–orbit coupling and no counterpoise correction. The second continuum is C-PCM, with 1.2 times the van der Waals radii (1.32 Å for H, and at least 2.4 Å for metals) and no surface tensions. The values in a vacuum are on the same structures. There most ions with two or more negative charges don't bind their last electrons, which only the basis holds in. CCSD(T) is a composite estimate of its basis limit in a vacuum, with ωB97M-V's solvation energy added: Hartree–Fock in quadruple zeta, MP2's correlation extrapolated from triple and quadruple zeta (both by PySCF), and Psi4's DLPNO-CCSD(T) less its local MP2 in triple zeta, with its normal cut-offs, but for a tight one on pairs and looser ones on triples. The bases are jun-cc-pV(n+d)Z for H, B to F and Al to Cl, cc-pwCVnZ for the d block, and aug-cc-pwCVnZ less its highest diffuse shell for the heavier p block, with core potentials from Cu on. The d block's outer cores and the heavier p block's d shells are correlated, and other cores are frozen. On 14 small reactions of ours, the local approximation was 0.014 eV (0.6% of their mean size) from canonical CCSD(T) on average, and at most 0.04 eV (3%), and bound every complex a little too weakly.", "charges_and_bond_orders": "Charges, Wiberg's bond orders (both in intrinsic atomic orbitals) and frontier levels are ωB97M-V's in SMD. Atoms are numbered by their lines in that point's own structure, and angles are in degrees.", "free_energies": "A free energy adds to each method's energy the zero-point and thermal terms of a rigid rotor and harmonic oscillator, with Grimme's free-rotor entropy for soft modes, at 1 mol/L. Each state is the lowest arrangement that was found for it, with no symmetry number or entropy of conformers, so values are for one bond. Changes of conformer and of hydrogen bonds, the moves of protons away from an intermediate's centre or within the reactants' and products' complexes, and a metal's uptake of water are all taken to be fast.", "barriers_and_rates": "The barrier is the largest rise in free energy along the path, from the separate reactants, their complex, or any intermediate that is reached before that rise's top. B3LYP-D4, with estimated thermal terms, judges which minima off the path are so reached. But where such a minimum seemed deep enough to raise the barrier, and its way in lay within about 30 kJ/mol of that top, ωB97M-V at 25 °C settles it for all methods. Every method's barrier is along the path that is lowest by ωB97M-V, which needn't be its own lowest. Rates are Eyring's, with no tunnelling or recrossing. The continuum is that of pure water at 25 °C at every temperature, which is a rough stand-in for a hot or concentrated bath, and its own entropy is counted in the energy. Bringing molecules together costs a gas's entropy here, so a barrier from the separate reactants probably grows too fast with temperature, by roughly 15 kJ/mol in 100 K, and these rates give no reliable activation energy."}, "known_errors": "These calculations missed their check against measurements, in every method. On 31 measured rates of molecules in water, ωB97M-V's barriers are 13 kJ/mol (17%) off on average, which is over a hundredfold in rate. It orders 49 of 53 clearly different pairs of molecules' rates rightly, but its differences are about as far off as the measured ones are large. Against 19 etch rates of Si, Ge and their compounds, each taken as one site's barrier, it's 27 kJ/mol (30%) off, and orders only 16 of 21 clear pairs rightly, so it doesn't predict selectivities. Its 22 activation energies are 30 kJ/mol (51%) too low on average. No molecule tested an oxidation, fluoride's attack on Si, or any bond of Si or Ge but Si–O, and nothing tested HfO₂, ZrO₂, a low-k film or any III–V compound but AlN. For bonds of Ge, ωB97M-V rightly makes SiGe slower than Si in TMAH, but with a barrier 40 kJ/mol (46%) too high. That of Ge in H₂O₂ is 57 (83%) too high, which wrongly makes it slower than Si there, though it really etches far faster. The continuum alone hydrates a small ion too weakly, so with few waters the separate reactants lie too high, by tens of kJ/mol where there are none, and the levels above them are too low. The barrier can still be much higher, with so little water to carry a proton or hydrate the group that leaves. Water's own path also runs in such a bath, so a barrier above water's doesn't mean that this etchant slows the step. In our own tests, three new searches in place of the one, with an earlier and less thorough way of following them up, moved 102 barriers by 4 kJ/mol (6%) on average, 13 of them by over 10, and by at most 26. Converging and vibrating the structures again in a triple-zeta basis on every atom moved 21 smaller cases' barriers by 1.2 kJ/mol (1.4%) on average, and by at most 4. The forces leave out the grid's response. Adding it, on a finer grid, moved 34 structures' free energies by 0.3 kJ/mol on average (0.4% of a typical barrier), and by at most 3.", "separate_reactants": {"about": "The zero of every level is the cluster alone at 1 mol/L, and the etchant together with its waters at 1 mol/L, each in the continuum.", "cluster": {"centre": "Si2", "centre's_charge": 1.14, "centre's_neighbours": [{"atoms": "Si2–Ge5", "group": "GeH₃, which leaves", "length_ang": 2.399, "bond_order": 0.91, "charge": 0.15}, {"atoms": "Si2–O1", "group": "OH", "length_ang": 1.664, "bond_order": 0.75, "charge": -0.91, "hydrogen_bonds_accepted": 0, "angle_from_the_leaving_atom": 110}, {"atoms": "Si2–O3", "group": "OH", "length_ang": 1.664, "bond_order": 0.75, "charge": -0.91, "hydrogen_bonds_accepted": 0, "angle_from_the_leaving_atom": 110}, {"atoms": "Si2–Ge4", "group": "GeH₃", "length_ang": 2.386, "bond_order": 0.94, "charge": 0.19, "angle_from_the_leaving_atom": 115}], "highest_filled_eV": -9.09, "lowest_empty_eV": 0.843}, "etchant_with_its_waters": {"molecules": "OH⁻ + H₂O", "highest_filled_eV": -9.357}}, "mechanism": "associative: the centre takes a new group, and the bond breaks afterwards", "lowest_path_found": [{"point": "the reactants' complex", "molecules": "Ge₂SiH₇O₂⁻ + 2 H₂O", "free_energy_at_25_C_kJ_per_mol": {"ωB97M-V": -29.1, "PBE0-D3(BJ)": -32.5, "r²SCAN-D4": -38.3, "LC-ωPBE-D3(BJ)": -22.7, "ωB97M-V in C-PCM": -48.0}, "energy_without_thermal_terms_by_ωB97M-V_kJ_per_mol": -86.6, "centre": "Si2", "centre's_charge": 1.18, "centre's_neighbours": [{"atoms": "Si2–Ge5", "group": "GeH₃, which leaves", "length_ang": 2.406, "bond_order": 0.88, "charge": 0.12}, {"atoms": "Si2–O1", "group": "O", "length_ang": 1.594, "bond_order": 1.0, "charge": -1.13, "hydrogen_bonds_accepted": 1, "angle_from_the_leaving_atom": 113}, {"atoms": "Si2–O3", "group": "OH", "length_ang": 1.677, "bond_order": 0.7, "charge": -0.95, "hydrogen_bonds_accepted": 0, "angle_from_the_leaving_atom": 103}, {"atoms": "Si2–Ge4", "group": "GeH₃", "length_ang": 2.417, "bond_order": 0.84, "charge": 0.07, "angle_from_the_leaving_atom": 109}]}, {"point": "saddle 1", "what": "Between the two ends of its descents, Si2–O7 forms, H9 moves from O7 to O6 and H16 moves from O6 to O3.", "unstable_mode_per_cm": "103i", "that_mode_mostly_changes": ["Si2–O7"], "free_energy_at_25_C_kJ_per_mol": {"ωB97M-V": 22.6, "PBE0-D3(BJ)": 24.9, "r²SCAN-D4": 16.6, "LC-ωPBE-D3(BJ)": 29.2, "ωB97M-V in C-PCM": 2.7}, "energy_without_thermal_terms_by_ωB97M-V_kJ_per_mol": -34.0, "centre": "Si2", "centre's_charge": 1.17, "centre's_neighbours": [{"atoms": "Si2–Ge5", "group": "GeH₃, which leaves", "length_ang": 2.392, "bond_order": 0.9, "charge": 0.14}, {"atoms": "Si2–O1", "group": "OH", "length_ang": 1.699, "bond_order": 0.68, "charge": -0.93, "hydrogen_bonds_accepted": 0, "angle_from_the_leaving_atom": 105}, {"atoms": "Si2–O3", "group": "OH", "length_ang": 1.662, "bond_order": 0.75, "charge": -0.93, "hydrogen_bonds_accepted": 0, "angle_from_the_leaving_atom": 113}, {"atoms": "Si2–Ge4", "group": "GeH₃", "length_ang": 2.382, "bond_order": 0.91, "charge": 0.17, "angle_from_the_leaving_atom": 118}, {"atoms": "Si2–O7", "group": "OH", "length_ang": 2.563, "bond_order": 0.14, "charge": -0.99, "hydrogen_bonds_accepted": 1, "angle_from_the_leaving_atom": 78}], "other_changing_bonds": [{"atoms": "O6–H9", "length_ang": 1.071, "bond_order": 0.59}, {"atoms": "O7–H9", "length_ang": 1.413, "bond_order": 0.28}]}, {"point": "intermediate 1", "what": "an adduct", "molecules": "Ge₂SiH₉O₃⁻ + H₂O", "free_energy_at_25_C_kJ_per_mol": {"ωB97M-V": -31.1, "PBE0-D3(BJ)": -25.8, "r²SCAN-D4": -32.5, "LC-ωPBE-D3(BJ)": -16.8, "ωB97M-V in C-PCM": -53.0}, "energy_without_thermal_terms_by_ωB97M-V_kJ_per_mol": -86.4, "centre": "Si2", "centre's_charge": 1.35, "centre's_neighbours": [{"atoms": "Si2–Ge5", "group": "GeH₃, which leaves", "length_ang": 2.414, "bond_order": 0.84, "charge": 0.09}, {"atoms": "Si2–O1", "group": "OH", "length_ang": 1.696, "bond_order": 0.69, "charge": -0.92, "hydrogen_bonds_accepted": 0, "angle_from_the_leaving_atom": 122}, {"atoms": "Si2–O3", "group": "OH", "length_ang": 1.697, "bond_order": 0.68, "charge": -0.92, "hydrogen_bonds_accepted": 0, "angle_from_the_leaving_atom": 120}, {"atoms": "Si2–Ge4", "group": "GeH₃", "length_ang": 2.625, "bond_order": 0.61, "charge": -0.09, "angle_from_the_leaving_atom": 88}, {"atoms": "Si2–O6", "group": "OH", "length_ang": 1.765, "bond_order": 0.55, "charge": -0.91, "hydrogen_bonds_accepted": 1, "angle_from_the_leaving_atom": 90}]}, {"point": "saddle 2", "what": "Between the two ends of its descents, Si2–Ge5 breaks.", "unstable_mode_per_cm": "66i", "that_mode_mostly_changes": ["Si2–Ge5"], "free_energy_at_25_C_kJ_per_mol": {"ωB97M-V": -30.1, "PBE0-D3(BJ)": -23.6, "r²SCAN-D4": -30.4, "LC-ωPBE-D3(BJ)": -10.8, "ωB97M-V in C-PCM": -51.7}, "energy_without_thermal_terms_by_ωB97M-V_kJ_per_mol": -84.1, "centre": "Si2", "centre's_charge": 1.44, "centre's_neighbours": [{"atoms": "Si2–Ge5", "group": "GeH₃, which leaves", "length_ang": 2.913, "bond_order": 0.4, "charge": -0.24}, {"atoms": "Si2–O1", "group": "OH", "length_ang": 1.728, "bond_order": 0.59, "charge": -0.91, "hydrogen_bonds_accepted": 1, "angle_from_the_leaving_atom": 174}, {"atoms": "Si2–O3", "group": "OH", "length_ang": 1.674, "bond_order": 0.71, "charge": -0.91, "hydrogen_bonds_accepted": 0, "angle_from_the_leaving_atom": 80}, {"atoms": "Si2–Ge4", "group": "GeH₃", "length_ang": 2.386, "bond_order": 0.88, "charge": 0.11, "angle_from_the_leaving_atom": 84}, {"atoms": "Si2–O6", "group": "OH", "length_ang": 1.675, "bond_order": 0.71, "charge": -0.91, "hydrogen_bonds_accepted": 0, "angle_from_the_leaving_atom": 87}]}, {"point": "intermediate 2", "what": "an intermediate with the bond broken and a new group on the centre", "molecules": "GeSiH₆O₃ + GeH₃⁻ + H₂O", "free_energy_at_25_C_kJ_per_mol": {"ωB97M-V": -74.0, "PBE0-D3(BJ)": -67.0, "r²SCAN-D4": -75.4, "LC-ωPBE-D3(BJ)": -50.3, "ωB97M-V in C-PCM": -98.0}, "energy_without_thermal_terms_by_ωB97M-V_kJ_per_mol": -123.6, "centre": "Si2", "centre's_charge": 1.59, "centre's_neighbours": [{"atoms": "Si2–Ge5", "group": "GeH₃, which leaves", "length_ang": 4.128, "bond_order": 0, "charge": -0.38}, {"atoms": "Si2–O1", "group": "OH", "length_ang": 1.642, "bond_order": 0.75, "charge": -0.93, "hydrogen_bonds_accepted": 0, "angle_from_the_leaving_atom": 51}, {"atoms": "Si2–O3", "group": "OH", "length_ang": 1.651, "bond_order": 0.74, "charge": -0.91, "hydrogen_bonds_accepted": 0, "angle_from_the_leaving_atom": 152}, {"atoms": "Si2–Ge4", "group": "GeH₃", "length_ang": 2.388, "bond_order": 0.87, "charge": 0.09, "angle_from_the_leaving_atom": 77}, {"atoms": "Si2–O6", "group": "OH", "length_ang": 1.642, "bond_order": 0.75, "charge": -0.94, "hydrogen_bonds_accepted": 0, "angle_from_the_leaving_atom": 93}]}, {"point": "saddle 3", "what": "Between the two ends of its descents, H9 moves from O3 to Ge5.", "unstable_mode_per_cm": "1381i", "that_mode_mostly_changes": ["O3–H9", "Ge5–H9"], "free_energy_at_25_C_kJ_per_mol": {"ωB97M-V": -52.3, "PBE0-D3(BJ)": -49.8, "r²SCAN-D4": -65.0, "LC-ωPBE-D3(BJ)": -37.9, "ωB97M-V in C-PCM": -77.7}, "energy_without_thermal_terms_by_ωB97M-V_kJ_per_mol": -84.8, "centre": "Si2", "centre's_charge": 1.58, "centre's_neighbours": [{"atoms": "Si2–Ge5", "group": "GeH₃, which leaves", "length_ang": 4.152, "bond_order": 0, "charge": -0.11}, {"atoms": "Si2–O1", "group": "OH", "length_ang": 1.66, "bond_order": 0.71, "charge": -0.92, "hydrogen_bonds_accepted": 0, "angle_from_the_leaving_atom": 127}, {"atoms": "Si2–O3", "group": "OH", "length_ang": 1.608, "bond_order": 0.88, "charge": -0.99, "hydrogen_bonds_accepted": 1, "angle_from_the_leaving_atom": 40}, {"atoms": "Si2–Ge4", "group": "GeH₃", "length_ang": 2.392, "bond_order": 0.86, "charge": 0.08, "angle_from_the_leaving_atom": 72}, {"atoms": "Si2–O6", "group": "OH", "length_ang": 1.666, "bond_order": 0.7, "charge": -0.93, "hydrogen_bonds_accepted": 0, "angle_from_the_leaving_atom": 127}], "other_changing_bonds": [{"atoms": "O3–H9", "length_ang": 1.268, "bond_order": 0.36}, {"atoms": "Ge5–H9", "length_ang": 1.828, "bond_order": 0.57}], "other_imaginary_modes_counted_as_real_per_cm": ["12i"]}, {"point": "the products' complex", "molecules": "GeSiH₅O₃⁻ + GeH₄ + H₂O", "free_energy_at_25_C_kJ_per_mol": {"ωB97M-V": -122.3, "PBE0-D3(BJ)": -105.4, "r²SCAN-D4": -120.4, "LC-ωPBE-D3(BJ)": -111.2, "ωB97M-V in C-PCM": -129.0}, "energy_without_thermal_terms_by_ωB97M-V_kJ_per_mol": -169.3, "centre": "Si2", "centre's_charge": 1.57, "centre's_neighbours": [{"atoms": "Si2–Ge5", "group": "GeH₄, which leaves", "length_ang": 4.337, "bond_order": 0, "charge": 0.38}, {"atoms": "Si2–O1", "group": "OH", "length_ang": 1.675, "bond_order": 0.68, "charge": -0.93, "hydrogen_bonds_accepted": 0}, {"atoms": "Si2–O3", "group": "OH", "length_ang": 1.674, "bond_order": 0.68, "charge": -0.93, "hydrogen_bonds_accepted": 0}, {"atoms": "Si2–Ge4", "group": "GeH₃", "length_ang": 2.402, "bond_order": 0.82, "charge": 0.04}, {"atoms": "Si2–O6", "group": "O", "length_ang": 1.579, "bond_order": 1.04, "charge": -1.14, "hydrogen_bonds_accepted": 1}]}], "barrier": {"at_25_C_kJ_per_mol": {"ωB97M-V": 51.7, "PBE0-D3(BJ)": 57.3, "r²SCAN-D4": 54.9, "LC-ωPBE-D3(BJ)": 52.0, "ωB97M-V in C-PCM": 50.7}, "range_over_the_methods_kJ_per_mol": 6.6, "that_range_as_percent_of_ωB97M-V's_barrier": 13, "by_ωB97M-V_it_runs": "from the reactants' complex to saddle 1", "its_parts_by_ωB97M-V_kJ_per_mol": {"energy_in_a_vacuum": 50.0, "the_continuum": 2.7, "zero_point_energy": -5.9, "thermal_enthalpy": -3.3, "minus_T_times_entropy": 8.2}, "the_same_rise_by_the_structures'_B3LYP-D4_kJ_per_mol": 61.1}, "rates": [{"celsius": 25, "barrier_by_ωB97M-V_kJ_per_mol": 51.7, "log10_of_the_rate_per_second_with_1_mol_per_L_of_etchant": {"ωB97M-V": 3.7, "PBE0-D3(BJ)": 2.7, "r²SCAN-D4": 3.2, "LC-ωPBE-D3(BJ)": 3.7, "ωB97M-V in C-PCM": 3.9}, "log10_of_the_dilute_rate_constant_from_the_separate_reactants_by_ωB97M-V_L_per_mol_s": 8.8}, {"celsius": 80, "barrier_by_ωB97M-V_kJ_per_mol": 52.6, "log10_of_the_rate_per_second_with_1_mol_per_L_of_etchant": {"ωB97M-V": 5.1, "PBE0-D3(BJ)": 4.3, "r²SCAN-D4": 4.6, "LC-ωPBE-D3(BJ)": 5.0, "ωB97M-V in C-PCM": 5.2}}], "net_reaction": {"about": "That bond's reaction with the neutral reagent, between separate molecules in the continuum with no explicit water, each at 1 mol/L but for water, which is pure. Against eight measured equilibria, ωB97M-V's net reactions are 28 kJ/mol (109%) too favourable for the four in which HF replaces a borate's OH, and 6 (47%) off on average for the rest.", "smiles": "O + O[Si](O)([GeH3])[GeH3] >> O[Si](O)(O)[GeH3] + [GeH4]", "free_energy_at_25_C_kJ_per_mol": {"ωB97M-V": -110.1, "PBE0-D3(BJ)": -94.5, "r²SCAN-D4": -108.8, "LC-ωPBE-D3(BJ)": -100.9, "CCSD(T)": -106.2, "ωB97M-V in C-PCM": -114.1}, "energy_without_thermal_terms_by_ωB97M-V_kJ_per_mol": -93.9}, "starts_in_the_search": 10363, "series": ["Si–GeH₃, with OH or GeH₃ on the centre, in which what changes is the number of GeH₃ groups on the centre", "Si(GeH₃)–GeH₃, with H or OH on the centre, in which what changes is the number of OH groups on the centre", "Si(GeH₃)–GeH₃, with OH or F on the centre, in which what changes is the number of F groups on the centre", "M(OH)₂ with two M′H₃ groups, one of which leaves, in which what changes is the elements M and M′", "Si(GeH₃)(OH)₂–GeH₃ with each etchant"], "structures_ang": {"the separate cluster": ["O -1.335 -1.035 1.150", "Si -0.541 0.064 0.185", "O -1.574 1.255 -0.349", "Ge 1.015 1.164 1.622", "Ge 0.428 -1.064 -1.697", "H -1.884 -1.717 0.731", "H -2.167 1.060 -1.092", "H 0.290 1.842 2.804", "H 2.030 0.153 2.190", "H 1.793 2.245 0.845", "H 1.190 -0.071 -2.600", "H 1.421 -2.152 -1.238", "H -0.665 -1.744 -2.552"], "the reactants' complex": ["O -0.544 1.396 -0.741", "Si -0.711 -0.114 -0.262", "O -0.688 -0.324 1.402", "Ge 1.085 -1.479 -1.130", "Ge -2.812 -1.094 -0.907", "O 1.634 0.832 2.354", "O 1.445 2.663 0.346", "H 0.648 2.211 -0.103", "H 1.114 3.515 0.664", "H 1.168 -1.465 -2.680", "H 2.478 -1.000 -0.636", "H 0.995 -2.978 -0.733", "H -4.034 -0.338 -0.324", "H -3.000 -1.094 -2.445", "H -2.962 -2.571 -0.460", "H 2.399 0.271 2.157", "H 1.655 1.544 1.661", "H 0.130 0.025 1.835"], "saddle 1": ["O -0.912 0.663 -2.408", "Si -0.385 0.167 -0.871", "O -0.161 -1.461 -1.126", "Ge -2.287 0.794 0.418", "Ge 1.658 1.356 -0.506", "O 1.259 -2.596 0.905", "O 0.175 -0.468 1.548", "H -0.288 0.532 -3.138", "H 0.843 -1.687 1.292", "H -3.434 1.399 -0.443", "H -2.905 -0.408 1.169", "H -1.941 1.867 1.475", "H 2.123 2.163 -1.750", "H 1.531 2.380 0.647", "H 2.828 0.413 -0.135", "H 0.333 -1.968 -0.434", "H 0.758 0.166 1.990", "H 0.804 -3.314 1.367"], "intermediate 1": ["O 0.641 -0.579 2.156", "Si 0.037 0.047 0.700", "O -1.280 1.113 0.782", "Ge -1.801 -1.825 0.611", "Ge 0.836 -0.732 -1.441", "O 1.263 1.316 0.702", "O 1.163 3.086 -1.365", "H 0.138 -1.322 2.515", "H -1.012 2.044 0.727", "H -1.378 -3.308 0.297", "H -2.680 -2.045 1.901", "H -2.917 -1.604 -0.471", "H 1.882 0.132 -2.205", "H -0.339 -0.950 -2.432", "H 1.487 -2.134 -1.288", "H 1.374 1.769 1.553", "H 1.212 2.452 -0.604", "H 1.373 2.541 -2.138"], "saddle 2": ["O -0.348 2.038 -0.563", "Si -0.665 0.405 -0.096", "O -0.768 0.758 1.537", "Ge 1.312 -0.662 -0.902", "Ge -1.262 -2.237 0.977", "O -2.065 0.256 -1.002", "O 2.172 2.891 0.192", "H -0.398 2.210 -1.515", "H -0.646 1.702 1.730", "H 2.109 -1.282 0.270", "H 2.308 0.248 -1.680", "H 0.946 -1.830 -1.848", "H -1.397 -3.616 0.196", "H -0.253 -2.731 2.099", "H -2.596 -2.354 1.837", "H -2.471 -0.622 -0.955", "H 2.754 2.215 -0.189", "H 1.268 2.610 -0.087"], "intermediate 2": ["O -2.116 -0.494 -0.335", "Si -0.900 -1.516 0.083", "O -1.714 -2.912 0.419", "Ge 0.326 -0.689 1.958", "Ge -0.753 2.551 -0.607", "O 0.131 -1.844 -1.153", "O 1.923 0.095 -1.722", "H -1.835 0.463 -0.443", "H -1.193 -3.704 0.620", "H 1.267 0.464 1.552", "H 1.201 -1.799 2.586", "H -0.613 -0.159 3.063", "H -0.230 3.341 0.681", "H -1.142 3.872 -1.423", "H 0.714 2.456 -1.268", "H 1.464 0.943 -1.548", "H 2.658 0.085 -1.089", "H 0.812 -1.152 -1.373"], "saddle 3": ["O -0.355 -2.225 1.327", "Si -0.740 -0.640 1.017", "O -0.851 -0.455 -0.576", "Ge 0.896 0.825 1.965", "Ge 0.796 1.729 -2.026", "O -2.184 -0.421 1.818", "O -0.855 -2.544 -2.293", "H -0.329 -2.508 2.254", "H -0.171 0.443 -1.160", "H 1.108 0.552 3.473", "H 0.484 2.309 1.832", "H 2.272 0.677 1.279", "H 2.366 1.622 -1.982", "H 0.578 1.920 -3.576", "H 0.614 3.218 -1.543", "H -2.580 0.464 1.781", "H -0.202 -3.171 -1.947", "H -0.846 -1.793 -1.643"], "the products' complex": ["O -2.324 -2.400 -0.180", "Si -1.229 -1.142 -0.024", "O -1.656 -0.653 1.520", "Ge 0.957 -2.131 0.090", "Ge 0.524 2.694 0.987", "O -1.307 -0.022 -1.135", "O 0.835 0.742 -2.446", "H -2.324 -2.856 -1.034", "H -1.298 0.203 1.798", "H 2.077 -1.116 0.429", "H 1.380 -2.790 -1.249", "H 1.066 -3.251 1.158", "H 1.175 3.745 1.906", "H 0.559 3.196 -0.467", "H -0.936 2.475 1.421", "H 0.022 0.449 -1.926", "H 1.187 1.490 -1.941", "H 1.293 1.368 1.095"]}, "run_times": ["search by a learned potential (OrbMol-v2) plus a model of solvation, 3 runs (11 to 18 atoms): 26 to 827 s each on 16 vCPUs (AMD EPYC, Intel Xeon).", "convergence of saddles, with the descents to their ends, by B3LYP-D4 in C-PCM water, in PySCF, 4 runs (18 atoms): 384 to 916 s each on 8 vCPUs (AMD EPYC, Intel Xeon).", "relaxation of the lowest candidates by B3LYP-D4 in C-PCM water, in PySCF, 5 runs (18 atoms): 33 to 317 s each on 8 vCPUs (AMD EPYC).", "vibrations by B3LYP-D4 in C-PCM water, in PySCF, 8 runs (13 to 18 atoms): 135 to 453 s each on 16 vCPUs (AMD EPYC, Intel Xeon).", "def2-TZVPD single points in PySCF, in four functionals in SMD water, and in ωB97M-V also in C-PCM and a vacuum, 14 runs (3 to 18 atoms): 18 to 427 s each on 4 vCPUs (AMD EPYC, Intel Xeon).", "relaxation of the lowest candidates by B3LYP-D4 in C-PCM water, in PySCF, 5 runs (3 to 13 atoms): 17 to 197 s each on 4 vCPUs (AMD EPYC).", "search by a learned potential (OrbMol-v2) plus a model of solvation, 3 runs (3 to 5 atoms): 10 to 234 s each on 4 vCPUs (AMD EPYC).", "vibrations by B3LYP-D4 in C-PCM water, in PySCF, 4 runs (3 to 11 atoms): 7 to 237 s each on 4 vCPUs (AMD EPYC, Intel Xeon)."]}